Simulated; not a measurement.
{"formula": "Ag2ZnGeSe4", "space_group": "I-4", "property": "shifts of the vibrations at Γ with pressure", "method": {"name": "harmonic modes at Γ, from force constants by perturbation theory in r²SCAN, in cells with 2% less and more volume, with the shape and atoms relaxed", "program": "The DFT code, with our own scripts for the modes and their slopes", "known_error": "In our tests on 14 insulators without moments, half of 62 measured slopes, all under 10 cm⁻¹ per GPa, were met within 0.4, and nine in ten within 1.1."}, "notes": ["A Grüneisen parameter is −d ln ν/d ln V, and a slope is that times the frequency over the bulk modulus, both at zero pressure and 0 K.", "Under 50 cm⁻¹ neither a Grüneisen parameter nor a slope counts as a value, since a small error in the forces can change them much.", "In our tests, two codes' Grüneisen parameters differed by up to 0.15 for lines above 170 cm⁻¹, and mostly by up to 0.4 for those from 90 to 150, and none under 90 was compared. For a line near 90 cm⁻¹ that pressure softens fast, they were −5.9 and −4.4.", "Polar modes are taken at their transverse frequencies.", "The remaining notes are on the crystal's structure and ground state.", "r²SCAN puts Cu's and Ag's filled d levels too high, so such a compound's gap is typically 0.6 to 1.1 eV too narrow, and can close."], "structure": {"cell": {"a": 6.005, "c": 11.012}, "sites": [["Ag", "2a", 0, 0, 0], ["Ag", "2c", 0, 0.5, 0.25], ["Zn", "2b", 0, 0, 0.5], ["Ge", "2d", 0, 0.5, 0.75], ["Se", "8g", 0.2171, 0.2576, 0.6261]], "relaxed_in": "r²SCAN", "starting_structure": "a guess, made by putting other elements into another crystal's structure, and relaxing or resizing it with learned potentials"}, "values": {"highest_mode_slope_cm-1_per_GPa": 5.8, "highest_mode_gruneisen_parameter": 1.25, "least_gruneisen_parameter_of_modes_from_50_cm-1": -0.1, "modes": [{"frequency_cm-1": 21, "symmetry": "E", "allowed_in": "Raman and infrared", "gruneisen_parameter": null, "slope_cm-1_per_GPa": null, "kinetic_energy_and_motion": "Ag 64%, Se 31%"}, {"frequency_cm-1": 50, "symmetry": "B", "allowed_in": "Raman and infrared", "gruneisen_parameter": null, "slope_cm-1_per_GPa": null, "kinetic_energy_and_motion": "Ag 61%, Zn 21%, Se 18%"}, {"frequency_cm-1": 57, "symmetry": "B", "allowed_in": "Raman and infrared", "gruneisen_parameter": 0.7, "slope_cm-1_per_GPa": 0.7, "kinetic_energy_and_motion": "Ag 70%"}, {"frequency_cm-1": 79, "symmetry": "E", "allowed_in": "Raman and infrared", "gruneisen_parameter": 0.4, "slope_cm-1_per_GPa": 0.6, "kinetic_energy_and_motion": "Ag 34%, Se 28%, Zn 22%"}, {"frequency_cm-1": 123, "symmetry": "E", "allowed_in": "Raman and infrared", "gruneisen_parameter": 1.9, "slope_cm-1_per_GPa": 4.3, "kinetic_energy_and_motion": "Ag 40%, Se 33%, Zn 18%"}, {"frequency_cm-1": 140, "symmetry": "B", "allowed_in": "Raman and infrared", "gruneisen_parameter": 1.6, "slope_cm-1_per_GPa": 4.0, "kinetic_energy_and_motion": "Se 45%, Zn 31%, Ag 22%"}, {"frequency_cm-1": 151, "symmetry": "A", "allowed_in": "Raman", "gruneisen_parameter": 1.5, "slope_cm-1_per_GPa": 4.0, "kinetic_energy_and_motion": "Se 100%"}, {"frequency_cm-1": 152, "symmetry": "B", "allowed_in": "Raman and infrared", "gruneisen_parameter": 1.1, "slope_cm-1_per_GPa": 3.0, "kinetic_energy_and_motion": "Se 70%"}, {"frequency_cm-1": 155, "symmetry": "E", "allowed_in": "Raman and infrared", "gruneisen_parameter": 2.1, "slope_cm-1_per_GPa": 5.9, "kinetic_energy_and_motion": "Se 68%, Ag 29%"}, {"frequency_cm-1": 166, "symmetry": "A", "allowed_in": "Raman", "gruneisen_parameter": 1.6, "slope_cm-1_per_GPa": 4.7, "kinetic_energy_and_motion": "Se 100%"}, {"frequency_cm-1": 201, "symmetry": "A", "allowed_in": "Raman", "gruneisen_parameter": 1.24, "slope_cm-1_per_GPa": 4.5, "kinetic_energy_and_motion": "Se 100%"}, {"frequency_cm-1": 206, "symmetry": "E", "allowed_in": "Raman and infrared", "gruneisen_parameter": 1.91, "slope_cm-1_per_GPa": 7.0, "kinetic_energy_and_motion": "Se 52%, Zn 45%; stretches Zn–Se"}, {"frequency_cm-1": 209, "symmetry": "B", "allowed_in": "Raman and infrared", "gruneisen_parameter": 1.8, "slope_cm-1_per_GPa": 6.7, "kinetic_energy_and_motion": "Se 66%, Zn 32%; stretches Zn–Se"}, {"frequency_cm-1": 258, "symmetry": "B", "allowed_in": "Raman and infrared", "gruneisen_parameter": 1.16, "slope_cm-1_per_GPa": 5.4, "kinetic_energy_and_motion": "Ge 60%, Se 40%; stretches Ge–Se"}, {"frequency_cm-1": 259, "symmetry": "E", "allowed_in": "Raman and infrared", "gruneisen_parameter": 1.25, "slope_cm-1_per_GPa": 5.8, "kinetic_energy_and_motion": "Ge 59%, Se 40%; stretches Ge–Se"}], "bulk_modulus_GPa": 56, "percent_change_of_axes_for_1_percent_of_volume": {"a": 0.27, "c": 0.45}}, "ground_state": {"method": "r²SCAN", "program": "dft", "energy_above_hull_meV_per_atom": 0, "magnetic_order": "none"}, "notes_on_the_results": {"notes": ["A separate calculation of its harmonic spectrum, by frozen waves, found no imaginary mode at its own wavevectors."]}, "run_times": {"this_property": ["r²SCAN relaxation in a fixed cell, 7 runs (8 atoms, 200 k-points): from 7 s to 11 s (both of those: 1 step) on 16 vCPUs, summing to 68 s.", "r²SCAN DFPT Γ-point phonons with their ground state, 4 runs (8 atoms): from 46 s (200 k-points) to 5.9 min (800 k-points) on 16 vCPUs, summing to 11 min.", "Together these used 3.3 vCPU-hours."]}}